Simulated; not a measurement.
{"formula": "Rb3CeHo2S6", "space_group": "C2/m", "property": "magnetic ground state among collinear orders", "method": {"name": "r²SCAN+rVV10", "program": "our DFT code", "known_error": "On compounds of Ce, Yb and the actinides in our tests, it told rightly whether a magnet has a net moment or is an antiferromagnet in 29 of 41, and gave moments to 30 of 43 that have no magnetic order. Its competing phases and elements may have used any of our builds. Put on one zero, their energies agreed within 0.13 meV per atom in nine of ten, but about one magnetic run in fifty ended in another state."}, "notes": ["The moments are spins alone, and a site's is that within a sphere whose radius is about 0.4 of its atom's shortest bond.", "Ho is calculated as trivalent, with its 4f electrons held in the core, so their moment and levels are left out. Its PAW file is pslibrary's, regenerated with an added f projector that was set by agreement with VASP.", "r²SCAN leaves the 4f electron of trivalent Ce at the Fermi level, which can make an insulator a metal. A partly filled 4f shell has several states in r²SCAN, and a calculation can end in one that is up to 0.1 eV per atom above the lowest.", "Beside the open 4f shell of trivalent Ce, Eu or Yb, the gap in r²SCAN+rVV10 usually opens at the 4f levels, and was 4 to 8 times too narrow in our tests on five oxides.", "The moment on Ce is the spin alone, without the orbital moment, which opposes the spin and is usually larger."], "caution": "Some of these results are doubtful; see the notes after them.", "values": {"magnetic_order_without_the_4f_moments_of_Ho": "ferromagnetic", "kind_of_order_is_decided_in_this_method": false, "net_moment_without_the_4f_moments_of_Ho_μB_per_formula_unit": 1.0, "magnetisation_without_the_4f_moments_of_Ho_T": 0.035, "site_moments_without_the_4f_moments_of_Ho_μB": {"Ce": 0.99}, "list_of_orders": [{"order": "spins opposed in none of the Ce–Ce pairs at 7.09 Å and all at 7.96 Å", "energy_meV_per_magnetic_atom": -3.8}, {"order": "spins opposed in 2/3 of the Ce–Ce pairs at 7.09 Å and none at 7.96 Å", "energy_meV_per_magnetic_atom": -3.5}, {"order": "parallel spins", "energy_meV_per_magnetic_atom": 0}, {"order": "spins opposed in 2/3 of the Ce–Ce pairs at 7.09 Å and all at 7.96 Å", "energy_meV_per_magnetic_atom": 0.3}]}, "structure": {"cell": {"a": 7.089, "b": 12.278, "c": 7.963, "beta": 107.28}, "sites": [["Rb", "2a", 0, 0, 0], ["Rb", "4g", 0, 0.3354, 0], ["Ce", "2d", 0, 0.5, 0.5], ["Ho", "4h", 0, 0.1669, 0.5], ["S", "4i", 0.2202, 0, 0.6943], ["S", "8j", 0.2374, 0.3277, 0.695]], "relaxed_in": "r²SCAN+rVV10", "starting_structure": "a calculated one from the Alexandria database"}, "ground_state": {"method": "r²SCAN+rVV10", "program": "our DFT code", "energy_above_hull_meV_per_atom": 6}, "notes_on_the_results": {"notes": ["By their coarse meshes of k-points, the list's energies can be several meV off.", "The magnetic order is undecided, since the lowest states are too close to rank with confidence. One of them has opposed spins and no net moment, and the values are for another.", "This is the lowest state found from seven collinear starts. The list's distances and energies, per Ce, are from rougher runs with fewer k-points, on the structure relaxed from parallel spins. With the full k-points, and relaxed only where that promised a gain, the best other state lies within 0.1 meV per Ce of it. The list leaves out further states, from +4.1 up."]}}